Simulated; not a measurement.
{"formula": "Zr2AuAl", "space_group": "I4/mmm", "property": "Bader charges", "method": {"name": "r²SCAN, with Bader's analysis of the density", "program": "our DFT code", "known_error": "In our tests on over 100 crystals, our DFT code's and VASP's mean charges of an element differed by 0.01 e in the median, and by about 0.3 e at most, in perchlorates, where our DFT code's match a calculation with all the electrons."}, "notes": ["A Bader charge is not an oxidation state: in a salt it's usually smaller, and in an alloy it also counts how the atoms share the space.", "Our own script averages the atoms' charges, and gives any maximum of the density on a bond between two like atoms of a non-metal or metalloid to those atoms.", "Electrons between the atoms, as in an electride, count as an atom's unless the density has a maximum there.", "The values leave out spin–orbit coupling."], "structure": {"cell": {"a": 4.283, "c": 8.393}, "sites": [["Zr", "4d", 0, 0.5, 0.25], ["Au", "2a", 0, 0, 0], ["Al", "2b", 0, 0, 0.5]], "relaxed_in": "r²SCAN", "starting_structure": "a calculated one from the Alexandria database"}, "values": {"mean_charges_e": {"Zr": 1.11, "Au": -1.95, "Al": -0.26}, "mean_basin_volumes_Å3": {"Zr": 16.0, "Au": 26.9, "Al": 18.0}}, "ground_state": {"method": "r²SCAN", "program": "our DFT code", "energy_above_hull_meV_per_atom": 80, "magnetic_order": "none"}, "run_times": {"this_property": ["Our DFT code, r²SCAN single point with Bader charges (4 atoms, 3,200 k-points): 21 s on 4 vCPUs (Intel Xeon)."]}}